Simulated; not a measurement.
{"formula": "MnRhCuZn", "space_group": "I-4m2", "property": "Bader charges", "method": {"name": "r²SCAN, with Bader's analysis of the density", "program": "our DFT code", "known_error": "In our tests on over 100 crystals, our DFT code's and VASP's mean charges of an element differed by 0.01 e in the median, and by about 0.3 e at most, in perchlorates, where our DFT code's match a calculation with all the electrons."}, "notes": ["A Bader charge is not an oxidation state: in a salt it's usually smaller, and in an alloy it also counts how the atoms share the space.", "Our own script averages the atoms' charges, and gives any maximum of the density on a bond between two like atoms of a non-metal or metalloid to those atoms.", "Electrons between the atoms, as in an electride, count as an atom's unless the density has a maximum there.", "The remaining notes are on the crystal's structure and ground state.", "r²SCAN can give a metal moments that are too large, or that the real one lacks, and can choose the wrong order."], "caution": "The crystal's structure or ground state is in some doubt; see the notes after the results.", "values": {"mean_charges_e": {"Mn": 0.74, "Rh": -0.84, "Cu": -0.13, "Zn": 0.22}, "mean_basin_volumes_Å3": {"Mn": 10.9, "Rh": 17.6, "Cu": 12.4, "Zn": 11.8}}, "structure": {"cell": {"a": 3.873, "c": 7.012}, "sites": [["Mn", "2a", 0, 0, 0], ["Rh", "2c", 0, 0.5, 0.25], ["Cu", "2d", 0, 0.5, 0.75], ["Zn", "2b", 0, 0, 0.5]], "relaxed_in": "r²SCAN", "starting_structure": "a calculated one from the Open Quantum Materials Database"}, "ground_state": {"method": "r²SCAN", "program": "our DFT code", "energy_above_hull_meV_per_atom": 12, "magnetic_order": "antiferromagnetic"}, "notes_on_the_results": {"notes": ["The remaining notes are on the crystal's structure and ground state.", "The crystal's relaxation began in space group F-43m with 4 atoms in the primitive cell, and didn't keep that symmetry.", "Against the structure on which the magnetic orders were first compared, the lowest one's relaxation strains the crystal by up to 16.1%."]}, "run_times": {"this_property": ["Our DFT code, r²SCAN single point with Bader charges (8 atoms, 810 k-points, spin-polarised): 1.9 min on 4 vCPUs (Intel Xeon)."]}}